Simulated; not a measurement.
{"material": "amorphous Ge₂₅Se₇₅", "nominal_atomic_percent": {"Ge": 25.0, "Se": 75.0}, "how_its_cells_were_made": "A learned potential (a NEP) cooled 6 melts of about 100 atoms (starting temperature 1200 K) at 0.7 K/ps, under 0.3 GPa, and another, PET-MAD, annealed them. VASP, in r²SCAN+rVV10 without spin, then relaxed each glass's atoms and volume at 0 K. The melts were cooled under a load, which was chosen to bring six trial glasses near their measured densities. So fast a quench leaves more disorder than a real glass has, and the composition may really crystallise or unmix.", "cell": "Number 5 of 6. One cell's values scatter about the glass's.", "atoms_in_the_cell": {"Ge": 25, "Se": 75}, "structure": {"method": "A learned potential's quench, last relaxed in r²SCAN+rVV10 by our DFT code.", "cubic_cell_side_angstrom": 14.535, "positions_angstrom": {"Ge": [[12.92, 7.23, 12.86], [6.68, 12.28, 7.6], [8.65, 11.74, 12.17], [0.85, 0.47, 1.7], [5.26, 3.64, 8.11], [3.23, 7.89, 8.33], [2.32, 1.72, 4.85], [2.37, 9.35, 10.83], [13.11, 12.04, 2.05], [6.05, 3.62, 11.81], [4.54, 0.45, 6.46], [3.15, 4.98, 6.25], [12.12, 5.36, 8.36], [13.04, 3.34, 1.87], [3.07, 9.0, 1.08], [8.32, 13.98, 1.79], [3.62, 1.29, 12.62], [14.53, 6.6, 0.94], [10.4, 1.76, 1.93], [12.12, 2.26, 9.94], [10.37, 11.3, 3.31], [7.57, 6.13, 14.03], [7.91, 5.61, 2.87], [11.12, 14.18, 11.31], [10.71, 6.06, 5.24]], "Se": [[10.52, 3.86, 9.27], [4.05, 8.26, 13.57], [8.24, 1.56, 2.93], [9.98, 12.23, 6.7], [0.56, 2.66, 0.83], [9.29, 4.38, 4.35], [13.2, 10.87, 8.1], [1.74, 4.0, 4.59], [14.3, 2.83, 9.17], [8.22, 12.3, 3.45], [14.4, 12.86, 7.69], [11.96, 1.66, 12.24], [1.73, 10.94, 0.69], [4.05, 4.42, 12.92], [5.78, 1.28, 11.61], [6.69, 8.99, 2.58], [14.14, 5.17, 9.59], [13.56, 5.46, 2.81], [6.39, 4.06, 1.88], [13.38, 8.57, 10.94], [8.8, 14.04, 11.72], [5.49, 4.62, 5.96], [9.4, 7.45, 11.17], [7.28, 11.38, 14.14], [4.56, 1.28, 4.23], [14.44, 5.44, 13.38], [4.08, 10.23, 12.29], [0.67, 0.23, 4.04], [12.58, 4.87, 6.08], [7.58, 10.32, 6.6], [6.73, 7.21, 4.18], [12.2, 12.62, 4.15], [0.4, 9.98, 11.97], [2.6, 13.66, 12.47], [4.69, 12.64, 6.38], [6.63, 4.67, 9.74], [5.58, 7.82, 8.24], [7.49, 7.99, 12.57], [2.62, 7.02, 10.45], [0.45, 10.74, 2.69], [10.98, 11.33, 8.69], [2.3, 0.94, 7.07], [11.27, 7.58, 8.39], [2.97, 4.16, 8.47], [10.4, 14.26, 0.73], [10.77, 10.59, 12.02], [11.6, 0.15, 9.02], [12.25, 12.38, 12.36], [5.49, 5.88, 0.65], [2.3, 7.19, 6.26], [5.86, 11.79, 9.78], [7.79, 10.56, 10.29], [2.46, 10.12, 8.59], [6.58, 13.54, 0.19], [0.21, 14.0, 9.69], [11.19, 10.91, 1.14], [9.43, 6.91, 7.07], [3.04, 14.25, 1.1], [11.41, 7.75, 3.68], [11.09, 3.55, 0.55], [2.51, 3.12, 11.61], [9.86, 9.35, 4.56], [13.78, 13.71, 0.51], [4.58, 9.93, 2.71], [12.16, 1.88, 3.52], [8.49, 13.85, 7.49], [8.07, 4.03, 13.0], [2.55, 13.48, 10.11], [10.89, 6.08, 12.35], [3.91, 1.8, 0.39], [6.01, 1.37, 8.05], [5.48, 9.28, 6.37], [13.17, 8.44, 0.35], [9.18, 6.65, 1.15], [2.04, 7.09, 2.05]]}}, "density": {"method": "The volume that VASP's r²SCAN+rVV10 gave after the learned potential's quench.", "known_error": "It was about 4% under the measured density in 32 chalcogenide glasses and films.", "g_per_cm3": 4.18}, "thermal_conductivity": {"method": "Calculated by the harmonic theory of Allen and Feldman, in r²SCAN+rVV10 without spin, by our plane-wave PAW DFT code. That relaxed the cell's atoms again at its volume, to 0.003 eV/Å, and found its force constants by perturbation theory, at 300 eV and Γ. They were interpolated to 4×4×4 wavevectors, with the long-ranged forces of the Born charges. A mode's diffusivity sums its couplings to the others by the heat flux, and we gave that sum's delta function a Gaussian's standard deviation of 0.39 meV, which is four spacings of the lower half of the modes. The modes have Bose–Einstein statistics, and the structure is frozen at every temperature. Anharmonicity, the long free paths of sound waves, any electrons' heat and a film's interfaces are left out.", "known_error": "It usually reads low, and it failed its check on changes. For about 35 chalcogenide glasses and films at room temperature, it gave a median of about 0.75 of the measured value, and 0.6 to 1.15 for eight in ten. Most bulk selenides read about 0.7, as did Ge₂Sb₂Te₅, the best-measured film, while one laboratory's films and two Te-rich glasses mostly read high. It followed the changes among bulk Ge–Ga–Se glasses, but among like tellurides it did worse than assuming none. Other temperatures are unchecked, and many such glasses soften or crystallise below 600 K.", "at_300_k_w_per_m_k": 0.14, "along_x_y_and_z_at_300_k_w_per_m_k": [0.126, 0.154, 0.141], "by_temperature_w_per_m_k": {"100 K": 0.124, "150 K": 0.133, "200 K": 0.137, "250 K": 0.139, "300 K": 0.14, "400 K": 0.142, "500 K": 0.142, "600 K": 0.143}}, "dielectric_response": {"method": "Perturbation theory in r²SCAN+rVV10 by our DFT code, on one shifted k-point, with the ions' part from the harmonic modes at Γ. One soft mode can dominate that part in a cell.", "known_error": "These weren't checked against measurements, and defect levels in a quenched cell's gap can inflate them. In 99 chalcogenide cells the electronic constant was a median 6% above that of a method in VASP, and the static one 9%.", "electronic_dielectric_constant": 6.33, "static_dielectric_constant": 8.17, "mean_born_charges_e": {"Ge": 2.38, "Se": -0.79}}, "run_times": ["r²SCAN+rVV10 relaxation, perturbation theory with a field and Allen–Feldman sums in our DFT code (100 atoms): 1,001 s on 16 vCPUs (AMD EPYC)."]}